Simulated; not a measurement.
{"title": "A matched pair for the selective deposition of HfO₂: HfCp(OMe)₃, with no inhibitor, on oxidised Ru and on SiO₂", "precursor": "HfCp(OMe)₃ [(cyclopentadienyl)trimethoxohafnium]", "series": ["Selective deposition: HfCp(OMe)₃ [(cyclopentadienyl)trimethoxohafnium], with no inhibitor, on two surfaces. The first is each member in turn, and the second is amorphous SiO₂ with 4.1 OH per nm²", "Selective deposition: each precursor, with no inhibitor, on two surfaces. The first is a disordered RuO₂ layer on Ru(0001), with 3.8 OH per nm² (a model of ruthenium's native oxide), and the second is amorphous SiO₂ with 4.1 OH per nm²"], "method": "Plane-wave PAW DFT, on periodic slabs. Learned potentials quenched any glass and proposed the poses and paths, and r²SCAN+rVV10 refined the lowest, so it gives the structures, bond lengths and charges. The other functionals' energies are single points on those structures, with hybrids only where the slab has a gap. A lower pose or path may exist, and only a few sorts of first reaction were searched.", "known_errors": "Such calculations failed our test of whether they predict a measured selectivity. A kinetic rule, which we fixed beforehand, turned their energies into a call of growth on one surface, on the other, or with no selectivity. It was right for 22 of 50 published cases (44%), where always saying “no selectivity” is right for 25. Of the 25 selective cases it got 6 and had 3 backwards, and it called 9 of the other 25 selective. Where all the functionals agreed it was right for 19 of 38. On 24 further cases it got 11, as does that same guess. This tests the slabs, the energies and that rule together, and says nothing of any one energy's accuracy. The simpler comparisons of rates that are given here weren't tested themselves, and neither they nor the methods' agreement should be read as a forecast of whether or where a film grows. Each surface is one small, ideal patch, which is taken to stay as it is. A rate is that of the most reactive site that was found, however scarce, so a face with few such sites can seem as reactive as one with many. Steps, grain boundaries, dirt, later reactions, the precursor's decomposition in the gas and the growth of nuclei are left out, so a ratio of first steps' rates isn't a film's selectivity. This method's transition states missed our check against measurements: r²SCAN+rVV10 put 18 of 19, mostly of small molecules on silicon and metals, lower against the gas than experiments do, and was off by 0.38 eV on average (76% of their mean size, or 3.7 decades in a rate at 250 °C), and rev-vdW-DF2 by 0.30 eV (59%). A second check judged r²SCAN+rVV10's mean errors by pass marks that we fixed beforehand. Its measurements are mostly of small molecules, and its desorptions mostly of weakly bound ones, near 200 K. The 55 free-energy barriers to desorption from metals were 22% off, mostly too high, which passes, but is no better than guessing one value for all (rev-vdW-DF2 was 30% off, mostly too low, and misses). Without Au and Ag r²SCAN+rVV10's error is 32%, which would miss. The 31 on bare oxides and graphite were 18% off, which passes (rev-vdW-DF2 was 29% off, and misses). The 20 prefactors of desorption were 1.5 decades off, mostly too high, which only just passes, but is no better than guessing one value for all. The 16 free-energy barriers to a first reaction on metals were 26% off, mostly too low, which misses (rev-vdW-DF2 was 26% off, mostly too low, and misses). The 14 free-energy barriers to a layer's decomposition on metals were 51% off, mostly too high, which misses, and is no better than guessing one value for all (rev-vdW-DF2 was 50% off, and misses). The worst was four times too high, in a perfect layer that left its fragments no free site, and 3 more layers gave no value. The 10 chances that a precursor reacts at a collision were 4.2 decades off, too high in 8, which misses, and is no better than guessing one value for all (rev-vdW-DF2 was 4.0 decades off, too high in 8, and misses). About half of those references are our estimates from the dose that saturates a face, whereas the calculation is for its best site. The 12 chances that H₂ or CH₄ reacts at a collision with a metal were 1.6 decades off, too high in 12, which passes (rev-vdW-DF2 was 1.0 decades off, too high in 10, and passes). The 43 full layers' densities were 27% off, which misses. On metals the outcome was right for 42 of 43 molecules that react on heating, and 18 of 27 that leave whole, which misses. Another 5 of its slowest cases hadn't ended. No rate was checked for a precursor of Mo, Ru or Hf, on a native oxide, or for any precursor on a layer. The SiO₂ slab isn't in its lowest form. The values here count from the slab as it was prepared, unless they say otherwise.", "definitions": "Energies are electronic ones, in eV, with no zero-point term. A binding energy, a top and a reaction energy count from the surface and the molecule apart, and are negative where they lie lower. A reaction's top is its highest saddle, or what stands in for one, and its products may lie higher still. Its barrier is that top above the whole molecule's bound state, as it's given. No barrier was searched between that state and the gas or a path's start, so the desorption barrier is taken as the binding's size. A reaction's values are those of the site where its path was followed, and its product may lie lower at another. A table of the fastest reaction's rates takes each method's own fastest at each temperature. A star marks what is bound to the surface, and ·H a molecule or ligand that has taken up a hydrogen.", "rates": {"about": "Rates are by transition-state theory, from each named method's energies on r²SCAN+rVV10's structures, with a value for each temperature. The spread is the range of the methods' logarithms. rev-vdW-DF2 and optB88-vdW are close kin, so their agreement shows little. Gases are ideal, with their translation, rigid rotation, symmetry number and spin. Calculated vibrations are r²SCAN+rVV10's harmonic ones, of the whole molecule and of the surface's light atoms that it engages. A small imaginary one counts as real, and any under 50 cm⁻¹ is raised to that. Estimated vibrations come from a rule of ours, which turns a gas's rigid motions into soft vibrations and is fitted to calculated ones, so their prefactors are only typical ones. On 919 calculated states, most of them outside that fit, it misses the free energy's thermal part by 12% on average (about 13-fold in a rate at 280 °C), and by far more with bulky ligands, so it's shifted to match a like calculated state where there is one. Every site is taken to cover 0.2 nm², to match the calculated one, to ignore its neighbours and to trap each molecule that strikes it while it's empty. Desorption follows from that by detailed balance. “At once” marks a constant over kT/h, about 10¹³ s⁻¹, where this theory fails and no spread is given. A reaction's rate is how fast an unreacted site is converted for good, if that were its only reaction. A product can fall back until its by-product leaves, or until a further step uses it up, which is assumed to take a second. Only the time that a site spends unreacted is counted, so a rate can exceed that step's. The rate includes the wait for a molecule, so it can't exceed the collisions, and methods that all reach that limit may still differ on the barrier. Tunnelling, other conformers and a weakly bound molecule's free gliding are left out, so the spread isn't the whole error. These are single steps on an ideal face, and not rates of growth.", "celsius": [150, 250, 350], "pressures_Pa": {"precursor": 10}}, "surfaces": {"oxidised Ru": {"is": "a disordered RuO₂ layer on Ru(0001), with 3.8 OH per nm² (a model of ruthenium's native oxide)", "note": "This is one patch of 1.6 nm², whose sites differ from each other and from other patches', and it has many forms of much the same energy. Its thickness and oxygen content were set, and not calculated. In r²SCAN+rVV10 some of its Ru have weak moments, which weren't checked against a measurement.", "work_function_eV": {"r²SCAN+rVV10": 5.54}}, "SiO₂": {"is": "amorphous SiO₂ with 4.1 OH per nm²", "note": "This is one patch of 1.5 nm² of one glass, whose sites differ from each other and from other patches'. It has strained small rings, and hollows about 5 Å deep.", "slab's_band_edges_from_the_vacuum_eV": {"r²SCAN+rVV10": {"highest_filled": -8.15, "lowest_empty": -1.93}, "HSE06-D3(BJ)": {"highest_filled": -9.09, "lowest_empty": -1.75}}}}, "precursor_on_the_clean_surfaces": {"oxidised Ru": {"cell": "1.57 nm², 132 atoms before the gas, 1×1 k-points and 540 eV", "doubts": ["Some of these results are doubtful; see the notes after them."], "whole_molecule": {"held_by": "2 bonds between its Hf and the face's O and 2 bonds between its O and the face's Ru", "shortest_distances_Å": {"its Hf to the face's O": 2.17, "its O to the face's Ru": 1.98}, "its_most_stretched_bond": "Hf–O, by 13%", "bader_charge_of_the_bound_molecule_e": 0.42, "binding_energy_eV": {"r²SCAN+rVV10": -2.64, "rev-vdW-DF2": -1.98, "optB88-vdW": -2.33, "spread": "0.66 eV (25%)"}, "vibrations": "calculated", "desorption": {"log10_prefactor_per_second_at_250_C": 23.1, "log10_rate_constant_per_second": {"r²SCAN+rVV10": [-7.1, -1.3, 2.6], "rev-vdW-DF2": [0.8, 5.1, 7.9], "optB88-vdW": [-3.4, 1.7, 5.1], "spread": [7.9, 6.4, 5.3]}}}, "fastest_reaction_by_r²SCAN+rVV10_at_250_C": {"equation": "O–H* + HfCp(OMe)₃ → O–Hf(C₅H₅)(OMe)₂* + MeOH (one of its paths)", "sort": "exchange of its OMe with the face's O–H", "lengths_at_its_top_Å": {"O–H, parting": 1.21, "H–O, forming": 1.2, "Hf–O, forming": 2.1}, "barrier_eV": {"r²SCAN+rVV10": 0.16, "rev-vdW-DF2": 0.17, "optB88-vdW": 0.21, "spread": "0.05 eV (31%)"}, "top_eV": {"r²SCAN+rVV10": -2.49, "rev-vdW-DF2": -1.81, "optB88-vdW": -2.13, "spread": "0.68 eV (27%)"}, "reaction_energy_with_the_by_product_in_the_gas_eV": {"r²SCAN+rVV10": -1.16, "rev-vdW-DF2": -0.67, "optB88-vdW": -0.93, "spread": "0.49 eV (42%)"}, "desorption_barrier_of_the_by_product_eV": {"r²SCAN+rVV10": 1.36, "rev-vdW-DF2": 1.18, "optB88-vdW": 1.24, "spread": "0.18 eV (13%)"}, "vibrations": "calculated", "log10_prefactor_per_second_at_250_C": 12.5}, "log10_rate_of_the_fastest_reaction_per_site_per_second": {"r²SCAN+rVV10": [0.5, 3.5, 4.1], "rev-vdW-DF2": [2.4, 3.9, 3.2], "optB88-vdW": [1.4, 3.9, 4.0], "spread": [1.9, 0.4, 0.9]}, "other_reactions": [{"equation": "O–H* + HfCp(OMe)₃ → O–Hf(C₅H₅)(OMe)₂* + MeOH (one of its paths)", "doubts": ["Some of these results are doubtful; see the notes after them."], "r²SCAN+rVV10": {"reaction_energy_with_the_by_product_in_the_gas_eV": -0.74, "the_same_with_the_product_settled_to_a_lower_form_which_the_rates_do_not_use_eV": -1.23}, "notes_on_the_results": {"doubts": ["No barrier was found.", "Its rate has the by-product leave before the product takes its settled form, which has more bonds to the face. If the two go together, the reaction may last more readily than its rate says, by up to 4.0 decades in r²SCAN+rVV10 at 250 °C."]}}, {"equation": "HfCp(OMe)₃ → Hf(OMe)₃* + C₅H₅*", "doubts": ["Some of these results are doubtful; see the notes after them."], "r²SCAN+rVV10": {"top_eV": -1.03, "reaction_energy_eV": -2.32}, "notes_on_the_results": {"doubts": ["Another proposed path, which might be lower, came to nothing in DFT.", "Its reaction energy is that of a lower form of the product, to which no way was calculated."]}}, {"equation": "HfCp(OMe)₃ → Hf(C₅H₅)(OMe)₂* + OMe*", "doubts": ["Some of these results are doubtful; see the notes after them."], "r²SCAN+rVV10": {"reaction_energy_eV": -1.55}, "notes_on_the_results": {"doubts": ["At 250 °C its product mostly falls back.", "Its saddle is very loose, or another motion's.", "Its reaction energy is that of a lower form of the product, to which no way was calculated."]}}, {"equation": "O–H* + HfCp(OMe)₃ → O–Hf(OMe)₃* + CpH", "r²SCAN+rVV10": {"top_eV": -1.09, "reaction_energy_with_the_by_product_in_the_gas_eV": -0.32, "the_same_with_the_product_settled_to_a_lower_form_which_the_rates_do_not_use_eV": -0.51}}], "notes_on_the_results": {"doubts": ["The face has rearranged under the bound molecule, in that 2 of its Ru–O bonds parted. The binding includes that, and no barrier to it was searched for.", "In r²SCAN+rVV10 the sizes of the face's moments grow by 4 μB in all under the bound molecule, and the binding includes that change."]}}, "SiO₂": {"cell": "1.45 nm², 101 atoms before the gas, 1×1 k-points and 540 eV", "whole_molecule": {"held_by": "2 hydrogen bonds between its O and the face's H", "shortest_distances_Å": {"its O to the face's H": 1.59}, "its_most_stretched_bond": "Hf–O, by 3%", "bader_charge_of_the_bound_molecule_e": 0.09, "binding_energy_eV": {"r²SCAN+rVV10": -1.45, "rev-vdW-DF2": -1.36, "optB88-vdW": -1.67, "HSE06-D3(BJ)": -1.58, "ωB97M-V": -1.44, "spread": "0.31 eV (21%)"}, "vibrations": "calculated", "desorption": {"log10_prefactor_per_second_at_250_C": 22.1, "log10_rate_constant_per_second": {"r²SCAN+rVV10": [6.0, 9.1, 11.1], "rev-vdW-DF2": [7.1, 10.0, 11.9], "optB88-vdW": [3.4, 7.0, 9.4], "HSE06-D3(BJ)": [4.4, 7.8, 10.1], "ωB97M-V": [6.1, 9.2, 11.2], "spread": [3.7, 3.0, 2.5]}}}, "fastest_reaction_by_r²SCAN+rVV10_at_250_C": {"equation": "O–H* + HfCp(OMe)₃ → O–Hf(C₅H₅)(OMe)₂* + MeOH", "sort": "exchange of its OMe with the face's O–H", "lengths_at_its_top_Å": {"O–H, parting": 1.1, "H–O, forming": 1.33, "Hf–O, forming": 2.29}, "barrier_eV": {"r²SCAN+rVV10": 0.31, "rev-vdW-DF2": 0.36, "optB88-vdW": 0.4, "HSE06-D3(BJ)": 0.41, "ωB97M-V": 0.37, "spread": "0.10 eV (32%)"}, "top_eV": {"r²SCAN+rVV10": -1.14, "rev-vdW-DF2": -1.0, "optB88-vdW": -1.27, "HSE06-D3(BJ)": -1.17, "ωB97M-V": -1.08, "spread": "0.27 eV (24%)"}, "reaction_energy_with_the_by_product_in_the_gas_eV": {"r²SCAN+rVV10": -1.13, "rev-vdW-DF2": -1.07, "optB88-vdW": -1.27, "HSE06-D3(BJ)": -1.31, "ωB97M-V": -1.18, "spread": "0.24 eV (21%)"}, "desorption_barrier_of_the_by_product_eV": {"r²SCAN+rVV10": 0.64, "rev-vdW-DF2": 0.51, "optB88-vdW": 0.62, "HSE06-D3(BJ)": 0.51, "ωB97M-V": 0.64, "spread": "0.13 eV (20%)"}, "vibrations": "calculated", "log10_prefactor_per_second_at_250_C": 12.6}, "log10_rate_of_the_fastest_reaction_per_site_per_second": {"r²SCAN+rVV10": [4.1, 4.1, 3.5], "rev-vdW-DF2": [4.1, 3.8, 2.5], "optB88-vdW": [4.1, 4.1, 4.0], "HSE06-D3(BJ)": [4.1, 4.1, 3.7], "ωB97M-V": [4.1, 4.0, 3.1], "spread": [0.0, 0.3, 1.5]}, "other_reactions": [{"equation": "O–H* + HfCp(OMe)₃ → O–Hf(OMe)₃* + CpH", "r²SCAN+rVV10": {"top_eV": -0.41, "reaction_energy_with_the_by_product_in_the_gas_eV": -0.88}}]}}, "comparison": {"about": "These are calculated steps on ideal slabs, and no forecast of whether or where a film grows, even where the methods agree. A rule that we built on such steps called 22 of 50 published cases of selective deposition rightly (44%), where always saying “no selectivity” gets 25. What follows comes from the same states as the rates above. The precursor's uptake is how often an empty site gains it for at least a second. Where the bound molecule stays that long, every collision is assumed to count, less any that a calculated saddle before that state turns back. Otherwise it's the collisions times the chance of its likeliest reaction that leaves its central atom there. It has a range where a product can fall back or carry that atom off, or where the whole molecule, if it ignored its neighbours, would fill most sites but leaves within a second, as the further step that uses that state up takes a second or no time. Where r²SCAN+rVV10 has a by-product leave within that second, its calculated exit is the further step, and gives no range.", "log10_of_the_precursor's_uptake_on_oxidised Ru_over_that_on_SiO₂": {"r²SCAN+rVV10": [0.0, 0.0, 0.6], "rev-vdW-DF2": [0.0, 0.1, 0.7], "optB88-vdW": [0.0, 0.0, 0.1], "spread": [0.0, 0.1, 0.6]}, "at_250_C": "By r²SCAN+rVV10, on oxidised Ru the precursor binds by 2.6 eV and stays, and is assumed to be taken up at every collision, which is an upper limit, as any barrier on its way in is left out. On oxidised Ru the face has to rearrange to reach its bound state. On SiO₂ the precursor is taken up by reacting (O–H* + HfCp(OMe)₃ → O–Hf(C₅H₅)(OMe)₂* + MeOH), at about 10^4 s⁻¹. Its calculated uptake is within tenfold on the two by all 3 methods. It's over 1 s⁻¹ on both by all 3 methods."}, "run_times": {"about": "Measured hours of all the calculations that this pair draws on, most of which other records share. A card is a GPU.", "programs": ["dft", "dft", "PET-MAD-S 1.6.0", "PET-OMat-S 1.0.0", "dft-python", "dft-python", "simple-dftd3 1.7"], "r²SCAN+rVV10": {"core_hours": 2843.87, "card_hours": 0.63}, "rev-vdW-DF2": {"core_hours": 168.68}, "optB88-vdW": {"core_hours": 119.08}, "HSE06-D3(BJ)": {"core_hours": 0.19, "card_hours": 0.06}, "ωB97M-V": {"core_hours": 0.8, "card_hours": 0.14}, "searches, and other runs": {"core_hours": 1214.95, "card_hours": 0.09}}}